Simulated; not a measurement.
{"formula": "AlN", "space_group": "P6_3mc", "property": "electronic permittivity and Born charges", "method": {"name": "HSE06 perturbation theory, with the ions held, on the structure from r²SCAN", "program": "dft", "known_error": "In our tests of HSE06 on 19 crystals without moments, the electronic permittivity was typically 2% from the measured one, and at worst 35% too low."}, "notes": ["The indices and the reflectance, at normal incidence, hold well below the gap and above the vibrations, and the polarisability is by Clausius and Mossotti's relation. A single permittivity is a mean over directions, and the single index and the reflectance follow from the mean electronic permittivity. The principal indices are listed lowest first, and the birefringence is their spread.", "Tensors have x along a and y in the plane of a and b, and a Born tensor is that of the atom at its site's listed position, with a row for each direction of the field. An element's sites are numbered in the structure's order.", "The structure's stability wasn't tested in HSE06.", "The remaining notes are on the crystal's structure and ground state.", "A crystal with this formula and space group has been made, but this one began from another, predicted structure, and needn't have the same arrangement of atoms.", "The gap in r²SCAN is typically 20 to 30% too narrow, by our tests."], "structure": {"cell": {"a": 3.097, "c": 10.034}, "sites": [["Al", "2a", 0, 0, 0], ["Al", "2b", "1/3", "2/3", 0.2489], ["N", "2a", 0, 0, 0.3105], ["N", "2b", "1/3", "2/3", 0.0605]], "relaxed_in": "r²SCAN", "starting_structure": "a calculated one from the Open Quantum Materials Database"}, "values": {"electronic_permittivity": 4.18, "refractive_index": 2.04, "principal_refractive_indices": [2.037, 2.037, 2.06], "birefringence": 0.023, "reflectance_below_the_gap": 0.118, "electronic_polarisability_Å3_per_formula_unit": 2.56, "electronic_permittivity_tensor": [[4.15, 0, 0], [0, 4.15, 0], [0, 0, 4.24]], "born_charges_e": [{"site": "Al1", "mean": 2.59, "tensor": [[2.53, 0, 0], [0, 2.53, 0], [0, 0, 2.72]]}, {"site": "Al2", "mean": 2.54, "tensor": [[2.56, 0, 0], [0, 2.56, 0], [0, 0, 2.51]]}, {"site": "N1", "mean": -2.57, "tensor": [[-2.53, 0, 0], [0, -2.53, 0], [0, 0, -2.63]]}, {"site": "N2", "mean": -2.57, "tensor": [[-2.55, 0, 0], [0, -2.55, 0], [0, 0, -2.6]]}]}, "measured": ["Measured on AlN (zinc blende, F-43m): electronic permittivity 4.2.", "Measured on AlN (wurtzite, P63mc): refractive index 2.15 (300 K, infrared)."], "ground_state": {"method": "r²SCAN", "program": "dft", "energy_above_hull_meV_per_atom": 13, "magnetic_order": "none"}, "notes_on_the_results": {"notes": ["The remaining notes are on the crystal's structure and ground state.", "The crystal lies 13 meV per atom above another structure of this formula, a measured one (COD 9008860) in space group P6_3mc too but with its atoms arranged differently."]}, "run_times": {"this_property": ["HSE06 single point (8 atoms, 50 k-points): 4 s on 16 vCPUs (AMD EPYC).", "HSE06 DFPT permittivity and Born charges with their ground state (8 atoms, 50 k-points, 72-point k-mesh for the field's response in a reduced basis, 32-point k-mesh for the exact exchange in that response): 4.0 min on 16 vCPUs (AMD EPYC).", "Together these used 65 vCPU-minutes."]}}